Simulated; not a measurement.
{"what": "the Si 2p XPS line, atom by atom", "series": ["the Si 2p line in this stack, by the atom's bonds and depth, with typical atoms of the commonest and the most unlike bondings", "the core lines of amorphous SiO₂ between electrodes, by the electrode", "the Si 2p line of Si in each bonding at an interface, from that of the amorphous SiO₂ there, by the stack"], "stack": "amorphous SiO₂ between TiN(001) electrodes with 1.7 more O per nm²", "model": "The clean cell has 266 atoms and an area of 116 Å², with sides of 10.8 and 10.8 Å. It repeats the electrode and the oxide with no vacuum, so it's a shorted capacitor with two interfaces, whose outer planes of metal are 20.8 Å apart. The electrode is 5 atomic planes of rock-salt TiN(001). It has r²SCAN's lattice. The oxide has 2 O atoms beyond its formula for each interface. The learned potential PET-MAD melted the oxide and cooled it over 19 ps to its bulk's density, with springs that kept the electrode whole, the silica fully bonded and the layers from mixing. r²SCAN took the lowest of 2 such stacks, tried 14 local disturbances on it (none of the last round lowered it by over 0.06 eV), and relaxed its atoms and period. It is one model, and a real interface has many structures. A barrier comes from a straight line through the oxide's inner potentials, extended towards the metal, though in a glass they can bend. ", "method": "XPS binding energies by ΔSCF in VASP 6.6.1, with plane waves to 420 eV and PAW potentials, in the meta-GGA r²SCAN, the meta-GGA LAK and the GGA PBEsol, each self-consistent. A binding energy is the total energy with one core electron taken from one atom, less the ground state's, with the atoms held. The valence electrons relax about the hole. The hole is spherical and has no spin, and the other core electrons are frozen, so there are no multiplets, spin–orbit splittings, satellites or widths. The structures were relaxed beforehand in our DFT code's r²SCAN. The runs have the one k-point (¼, ¼, 0), 0.2 eV of Gaussian smearing and no spin. The electron goes to the Fermi level, so the cell stays neutral. The hole's periodic images are removed by this study's own model of a Gaussian charge between grounded plates, with the oxide's calculated optical permittivity. The metal's electrons screen the hole, partly on its own atom, whose gain is counted in the bands within about 1 eV of the Fermi level. Holes are made only in the metal and within about 5.5 Å of it, since in so small a cell a further one and its images can pull the oxide's conduction band down to the Fermi level. The PAW files are N, O, Si_GW and Ti_sv. Where mixing didn't settle, a run went on by direct minimisation, and any error from FEXCP is that first try's.", "known_errors": "Against measurements, this study's HSE06 values (r²SCAN's at metals) were off on average by 0.32 eV (28.4%) in 55 shifts of atoms at interfaces or defects (with the right sign in 50 of the 51 of 0.3 eV or more), 0.33 eV (12.1%) in 16 shifts between layers (with the right sign in 16 of the 16 of 0.3 eV or more) and 0.42 eV (42% of a typical shift of 1 eV) in 38 lines counted from another element's or from a metal's Fermi level. Our marks are 25% with nine right signs in ten for each of the first two groups, and 0.5 eV for the third. By those, the first misses. Without GeO₂'s values, whose miss led us to change Ge's PAW file, the first group was 0.29 eV (26.6%) off, and the first misses. 49 more measured values have no calculated one. A measured peak's assignment to a bonding is itself often inferred, and some were measured on another shell, as Ga's and Ge's 3d. Of the shifts in the first two groups, Si's 36 were 0.20 eV (10.8%) off. As a test of the frozen core, HSE06's shifts between gas molecules were set against all-electron ΔSCF in PySCF: Si 2p was, on average over 5 shifts, 0.26 eV (12%) too large. The oxide's binding energies include this model's interface dipole, and are probably too high: against 18 measurements, such stacks' barriers for electrons in our DFT code's HSE06 were 0.8 eV off on average (25%) with oxidised interfaces and 1.3 eV (42%) with stoichiometric ones, mostly too low. In r²SCAN, in two stacks on Ru, a 4 × 4 mesh of k-points lowered the metal's line by 0.12 to 0.13 eV, which can be most of a metal atom's shift, and six of the oxide's by up to 0.06 eV (6% of a shift of 1 eV). In four stacks, twice the area moved eight of the oxide's lines by −0.07 to +0.12 eV. It raised most those whose hole draws part of an electron into the oxide, as happens where the barrier is low. ", "conventions": "A shift is positive where the binding energy is higher, and counts from a layer's mean line in the clean stack: Si 2p from that of the amorphous SiO₂. A mean line is that of the layer's regular inner atoms, with their mean initial state and the mean screening of up to three of them. In the oxide they are those 3 to 5.5 Å from the metal, which screens them more than it would a thick film, and so unevenly that this zero is uncertain by a few tenths of an eV. A shift's initial-state part is that of the core's Kohn–Sham level in the ground state, and its final-state part is the rest, which comes from how the hole is screened. Each binding energy is calculated as a difference from the same line in a gas, and put on an absolute scale by the measured Si 2p at 107.3 eV in SiH₄ (as given in Ozaki, arXiv:1607.05544, 2016). A shift uses no measured value. Bader charges are our DFT code's, in r²SCAN, without the hole. Atoms keep their numbers in the clean stack. A depth counts from the plane that divides two layers, which an interface's own atoms can lie on either side of.", "mean_lines": [{"line": "Si 2p", "layer": "amorphous SiO₂", "inner_atoms": 13, "of_which_a_hole_counts_in_the_mean": 3, "shift_eV": "the zero", "Si 2p binding energy from the Fermi level, eV": {"r²SCAN": 103.73, "LAK": 103.95, "PBEsol": 103.39}, "standard_deviation_of_their_initial_state_shifts_in_PBEsol_eV": 0.28, "part of the line that is screening by the other layers, in the continuum model, eV": -0.71}], "atoms_with_a_hole": [{"atom": "Si251", "place": "3.3 Å into the amorphous SiO₂ from the electrode's outer plane at interface 1", "bonds_angstrom": {"O165": 1.603, "O137": 1.622, "O264": 1.634, "O209": 1.677}, "bader_charge": 3.34, "Si 2p shift, eV": {"r²SCAN": 0.36, "LAK": 0.38, "PBEsol": 0.35}, "parts_of_PBEsol's_shift_eV": {"initial_state": 0.37, "final_state": -0.02}, "Si 2p binding energy from the Fermi level, eV": {"r²SCAN": 104.09, "LAK": 104.33, "PBEsol": 103.73}, "its_gain_of_electrons_with_the_hole_in_r²SCAN": 0.01}, {"atom": "Si239", "place": "3.6 Å into the amorphous SiO₂ from the electrode's outer plane at interface 1", "bonds_angstrom": {"O208": 1.61, "O224": 1.621, "O138": 1.637, "O142": 1.654}, "bader_charge": 3.33, "Si 2p shift, eV": {"r²SCAN": -0.49, "LAK": -0.51, "PBEsol": -0.45}, "parts_of_PBEsol's_shift_eV": {"initial_state": -0.24, "final_state": -0.21}, "Si 2p binding energy from the Fermi level, eV": {"r²SCAN": 103.24, "LAK": 103.44, "PBEsol": 102.94}, "its_gain_of_electrons_with_the_hole_in_r²SCAN": 0.0}, {"atom": "Si237", "place": "4.6 Å into the amorphous SiO₂ from the electrode's outer plane at interface 1", "bonds_angstrom": {"O261": 1.598, "O196": 1.622, "O258": 1.625, "O149": 1.627}, "bader_charge": 3.35, "Si 2p shift, eV": {"r²SCAN": 0.16, "LAK": 0.17, "PBEsol": 0.14}, "parts_of_PBEsol's_shift_eV": {"initial_state": -0.09, "final_state": 0.23}, "Si 2p binding energy from the Fermi level, eV": {"r²SCAN": 103.88, "LAK": 104.12, "PBEsol": 103.53}, "its_gain_of_electrons_with_the_hole_in_r²SCAN": 0.0}, {"atom": "Si192", "place": "2.3 Å into the amorphous SiO₂ from the electrode's outer plane at interface 2", "bonds_angstrom": {"O133": 1.619, "O222": 1.656, "O229": 1.687, "N9": 1.739}, "bader_charge": 3.28, "Si 2p shift, eV": {"r²SCAN": -0.76, "LAK": -0.8, "PBEsol": -0.7}, "parts_of_PBEsol's_shift_eV": {"initial_state": 0.02, "final_state": -0.72}, "Si 2p binding energy from the Fermi level, eV": {"r²SCAN": 102.96, "LAK": 103.15, "PBEsol": 102.69}, "its_gain_of_electrons_with_the_hole_in_r²SCAN": 0.05}], "agreement_of_the_functionals_on_those_shifts": {"margin": 0.1, "all methods": {"on_each_atom's_sign": {"agree": 4, "disagree": 0}, "on_each_pair's_order": {"agree": 6, "disagree": 0}}, "LAK against r²SCAN": {"on_each_atom's_sign": {"agree": 4, "disagree": 0}, "on_each_pair's_order": {"agree": 6, "disagree": 0}, "mean_difference": -0.0075, "mean_absolute_difference_as_percent_of_the_mean_size": 5.1, "mean_absolute_difference_in_changes_between_atoms_as_percent_of_their_mean_size": 5.2}, "PBEsol against r²SCAN": {"on_each_atom's_sign": {"agree": 4, "disagree": 0}, "on_each_pair's_order": {"agree": 6, "disagree": 0}, "mean_difference": 0.0175, "mean_absolute_difference_as_percent_of_the_mean_size": 7.3, "mean_absolute_difference_in_changes_between_atoms_as_percent_of_their_mean_size": 7.2}}, "PBEsol's initial-state shifts of all the Si atoms, with no hole": [{"layer": "amorphous SiO₂", "bonded_to": "three O and one N", "atoms": 2, "mean_eV": 0.13, "range_eV": [0.02, 0.24]}, {"layer": "amorphous SiO₂", "bonded_to": "four O", "atoms": 42, "mean_eV": 0.0, "range_eV": [-0.69, 0.52]}], "median minutes for one hole on 32 CPUs, with each functional starting from the last one's orbitals": {"PBEsol": 12.0, "r²SCAN": 6.1, "LAK": 6.3}, "run_times": ["single points of the ground state in VASP, in PBEsol, then r²SCAN, then LAK (266 atoms): 2,598 s on 32 vCPUs (AMD EPYC).", "single points with a core hole in VASP, in PBEsol, then r²SCAN, then LAK, 4 runs (266 atoms): 1,416 to 1,677 s each on 32 vCPUs (AMD EPYC)."]}